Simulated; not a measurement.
{"formula": "NbV2S6", "space_group": "C2/m", "property": "magnetic moments under pressure", "method": {"name": "r²SCAN+rVV10, from cells of slightly less and more volume with the shape and atoms relaxed, at 0 K", "program": "dft", "known_error": "In our tests of r²SCAN on three strongly magnetic metals, the net moment's fall with pressure was within 12% of the measured one in two of them, but three times too small in YFe₂, and in 29 crystals whose d ln m/d ln V was 1 or more, another meta-GGA found no magnetic order in half, and typically differed by a factor of two in the rest."}, "notes": ["Its molecules, chains or layers are only weakly bound to one another, so the modulus, and any slope per GPa, is rough.", "The remaining notes are on the crystal's structure and ground state.", "Without a U, r²SCAN+rVV10 can turn an insulating sulfide or selenide with moments into a metal, as r²SCAN did GaV₄S₈ in our tests, though most such metals had no gap in HSE06 either.", "r²SCAN+rVV10 can give a metal moments that are too large, or that the real one lacks, and can choose the wrong order."], "caution": "Some of these results are doubtful; see the notes after them.", "structure": {"cell": {"a": 15.25, "b": 3.324, "c": 7.113, "beta": 108.57}, "sites": [["Nb", "2a", 0, 0, 0], ["V", "4i", 0.3257, 0, 0.6584], ["S", "4i", 0.1689, 0, 0.0959], ["S", "4i", 0.1672, 0, 0.5756], ["S", "4i", 0.4958, 0, 0.7448]], "relaxed_in": "r²SCAN+rVV10", "starting_structure": "a calculated one from the Alexandria database"}, "values": {"log_moment_slope_with_log_volume": null, "hydrostatic_bulk_modulus_GPa": 31.8}, "ground_state": {"method": "r²SCAN+rVV10", "program": "dft", "energy_above_hull_meV_per_atom": 56, "magnetic_order": "ferromagnetic", "kind_of_order_is_decided_in_this_method": false}, "notes_on_the_results": {"notes": ["With 2% less and more volume (steps of 0.02 in ln V), and the shape and atoms relaxed, in the same magnetic order, the pressure changes by +0.68 and −0.59 GPa, which is a bulk modulus of 31.8 GPa. Each 1% of volume changes a by 0.51%, b by 0.19% and c by 0.44%, and the angles too.", "The integral of the spin density's size, which is 0.41 μB per atom, changes by −2.79% when squeezed and by +1.60% when stretched. Those make no single slope, as where the spin state changes. The squeezed side alone gives a d ln m/d ln V of 1.39 and the stretched side 0.80, and neither counts as a result.", "The remaining notes are on the crystal's structure and ground state.", "The search of magnetic orders also led to another form, with space group P-1 and 19.35 Å³ per atom, which is 10 meV per atom lower, and which the energy above the hull doesn't count.", "The magnetic order is undecided, since the lowest states are too close to rank with confidence."]}, "run_times": {"this_property": ["r²SCAN+rVV10 relaxation in a fixed cell, 9 runs (9 atoms, 525 k-points, spin-polarised): from 19 s (2 steps) to 49 s (3 steps) on 16 vCPUs (AMD EPYC), summing to 5.0 min."]}}